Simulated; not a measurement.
{"material": "amorphous Al₇₂Hf₂₈ oxide", "family": "amorphous high-κ oxides", "design": {"base": "Al", "second": "Hf", "second_percent": 28, "third": null, "third_percent": 0, "fourth": null, "fourth_percent": 0, "nitrogen": 0}, "nominal_atomic_percent": {"Al": 27.27, "Hf": 10.61, "O": 62.12}, "method": "The learned potential PET-MAD-S 1.6 cooled 6 melts of about 102 atoms (starting temperature 4100 to 4500 K) at 90 to 99 K/ps, with its pressure corrected to DFT's, to 45% of their starting temperature, and then to 300 K in a few ps. r²SCAN+rVV10 then relaxed each glass's atoms and volume at 0 K. Springs kept the hot anions from pairing. So fast a quench leaves more disorder than a real glass has, and the composition may really crystallise or unmix. VASP then calculated the cells in r²SCAN+rVV10 at one k-point, without spin. A cell counts as relaxed if no force is over 0.15 eV/Å. A learned potential proposes how the ions follow a strain or a field, and directions in which it slides are pinned. That can leave one cell's modulus a fifth too high. The moduli are Voigt's averages, an upper bound. Neighbours are counted within 1.32 times the cation's usual distance to its three nearest anions, and their means are over the cations. The mean bond length averages each kind of bond's median. The formation energy is from the elements' crystals and molecules, whose runs had their own cutoff and k-meshes, with no correction. The electrons' responses are plain r²SCAN's. The spectrum is of independent electrons on a finer mesh, with the empty bands raised by HSE06's shift. Tauc's line is fitted where α is 30,000 to 200,000 per cm, and no gap is given where it ends well below the cells' lowest transitions. The index is at 633 nm, from ε∞ in a finite field, with that spectrum's dispersion.", "check_against_measurements": {"summary": "Against measurements on dense films and bulk glasses of oxides and oxynitrides, this method's mean error, and its root-mean-square error in a change, were: density 1% low and 5% (45 cases); Young's modulus 18% low and 21% (29 cases); index 1% high and 3% (34 cases); dielectric constant κ 3% low and 37% (76 cases); Tauc gap 13% low and 23% (31 cases, and 1 with no value). Over amorphous materials of all sorts, they were 1% high and 2% for 50 bond lengths, and 1% high and 13% for 53 coordination numbers. No formation energy or thermal conductivity was compared.", "properties": {"density": {"bar": "met", "least_change_taken_as_resolved": "12%"}, "Young's modulus": {"bar": "missed, with an error in a change of 21% (23% among films), against a bar of 11% and 64% for predicting no change", "least_change_taken_as_resolved": "26%"}, "refractive index": {"bar": "missed, with an error in a change of 4.1% among films, against a bar of 3.5% and 19% for predicting no change", "least_change_taken_as_resolved": "7%"}, "dielectric constant κ": {"bar": "missed, with an error in a change of 37% (45% among films), against a bar of 15% and 90% for predicting no change", "least_change_taken_as_resolved": "57%"}, "Tauc gap": {"bar": "missed, with an error in a change of 23%, against a bar of 9% and 39% for predicting no change", "least_change_taken_as_resolved": "26%"}, "mean bond length": {"bar": "missed, with an error in a change of 2.7% among films, against a bar of 2% and 22% for predicting no change", "least_change_taken_as_resolved": "4%"}, "mean coordination number": {"bar": "missed, with an error in a change of 13% (15% among films), against a bar of 10% and 69% for predicting no change", "least_change_taken_as_resolved": "17%"}}}, "density_g_per_cm3": {"mean": 5.448, "standard_error": 0.025, "cells": 6}, "youngs_modulus_gpa": {"mean": 164.414, "standard_error": 5.048, "cells": 6}, "refractive_index": {"mean": 1.823, "standard_error": 0.003, "cells": 4}, "static_dielectric_constant": {"mean": 11.413, "standard_error": 0.113, "cells": 4}, "tauc_gap_ev": {"mean": 5.774, "standard_error": 0.029, "cells": 4}, "mean_coordination": {"mean": 5.167, "standard_error": 0.035, "cells": 6}, "mean_bond_length_angstrom": {"mean": 1.921, "standard_error": 0.004, "cells": 6}, "formation_energy_ev_per_atom": {"mean": -3.371, "standard_error": 0.003, "cells": 6}, "reuss_lower_bound_on_youngs_modulus_gpa": 153.018, "neighbours": {"Al": {"O": {"number": 4.679, "median_distance_angstrom": 1.819}}, "Hf": {"O": {"number": 6.431, "median_distance_angstrom": 2.113}}, "O": {"Al": {"number": 2.058, "median_distance_angstrom": 1.819}, "Hf": {"number": 1.094, "median_distance_angstrom": 2.113}}}, "spectrum": {"note": "Near and below the gap it includes the defect states that so fast a quench leaves.", "photon_energy_ev": [4.8, 5.3, 5.8, 6.3, 6.8, 7.3, 7.8, 8.3, 8.8], "epsilon_2": [0.0, 0.0, 0.04, 0.212, 0.668, 1.362, 2.051, 2.525, 2.764]}, "notes_on_the_results": {"remarks": ["HSE06's highest filled and lowest empty levels at Γ, which may be a defect's, lie 5.78, 5.40, 5.64, 5.52 eV apart in the cells. It puts the six levels on each side of the gap 1.16 eV further apart, on average, than r²SCAN does.", "Tauc's line is fitted to the cells' mean r²SCAN spectrum of independent electrons, raised by that much, where α is 30,000 to 200,000 cm⁻¹. α first reaches 10,000 cm⁻¹ at 5.95 eV and 100,000 cm⁻¹ at 6.80 eV.", "The cells' own indices are 1.827, 1.823, 1.829, 1.814, and those cells' mean density is 5.424 g/cm³."]}, "run_times": ["melt and quench on the learned potential PET-MAD-S 1.6 (with VASP's single points, to correct its pressure), 6 runs (100 to 103 atoms): 3,039 to 7,478 s each on 4 vCPUs (AMD EPYC, Intel Xeon).", "r²SCAN+rVV10 relaxation in VASP, 6 runs (100 to 103 atoms): 182 to 415 s each on 16 vCPUs (AMD EPYC, Intel Xeon).", "r²SCAN response to a field in VASP, 4 runs (103 atoms): 553 to 1,153 s each on 16 vCPUs (AMD EPYC, Intel Xeon).", "r²SCAN+rVV10 force constants in VASP, 4 runs (103 atoms): 524 to 856 s each on 16 vCPUs (AMD EPYC, Intel Xeon).", "r²SCAN+rVV10 elastic constants in VASP, 6 runs (100 to 103 atoms): 425 to 1,101 s each on 16 vCPUs (AMD EPYC, Intel Xeon).", "HSE06 levels in VASP, 4 runs (103 atoms): 104 to 202 s each on 16 vCPUs (AMD EPYC, Intel Xeon).", "r²SCAN optical spectrum in VASP, 4 runs (103 atoms): 601 to 761 s each on 16 vCPUs (AMD EPYC)."]}